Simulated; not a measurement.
{"formula": "V2O5", "space_group": "Pmmn", "property": "point defect", "of": {"defect": "interstitial O"}, "method": {"name": "HSE06 supercell at one k-point, with the atoms relaxed from where r²SCAN+rVV10 left them after a search in PBEsol, and corrected for its size, with r²SCAN+rVV10's changes of energy in a larger supercell of 224 atoms", "program": "VASP 6.6.1, with our DFT code for the band gap and the permittivities, and pydefect 0.10.1 for the correction", "known_error": "This sort of defect wasn't checked systematically, but donors' levels deeper than 0.1 eV were 0.3 eV from measured ones on average, and anion vacancies' 0.5 eV; those tests had no larger supercell and no relaxation in the hybrid."}, "notes": ["Charges from 0 to −2 were calculated, in a supercell of 112 atoms whose images lie 11.0 Å apart. There, at one mean-value k-point, away from Γ, VASP relaxed eleven defect structures with PBEsol, and then, with r²SCAN+rVV10, the best at each charge that the defect held. A relaxation stops, often at its first step in the second functional, once it is predicted to gain under 4 meV more in the first or 8 meV in the second, and that gain is counted. One that runs out of steps may have up to 50 meV left. The size correction (after Kumagai and Oba) uses a static permittivity of 5 to 27 by axis.", "Only its likeliest places were calculated, so a lower one may have been missed. Only the nearest neighbours are listed, so longer bonds may be left out.", "In such a compound of V, HSE06's gap may be too wide as well as too narrow, and the levels' depths err with it.", "The remaining notes are on the crystal's structure and ground state.", "A real form can lie above another if it is made at high pressure or temperature. DFT can also misrank two forms, as r²SCAN puts rutile above anatase, and hcp Co above bcc.", "In our tests on thirteen oxides of pentavalent V, the gap in r²SCAN was from 13% narrower than the measured one to 30% wider, and more often wider."], "caution": "The crystal's structure or ground state is in some doubt; see the notes after the results.", "values": {"host_band_gap_eV": 3.37, "stable_charges": [0, -2], "further_charges_may_be_stable": true, "transition_levels": [{"charges": "0/-2", "above_valence_band_eV": 2.92, "below_conduction_band_eV": 0.45}]}, "structure": {"origin_choice": 2, "cell": {"a": 3.535, "b": 11.564, "c": 4.222}, "sites": [["V", "4e", 0.25, 0.1018, 0.1118], ["O", "2a", 0.25, 0.25, 1.0064], ["O", "4e", 0.25, 0.1032, 0.4852], ["O", "4e", 0.25, 0.5687, 0.9962]], "relaxed_in": "r²SCAN+rVV10", "starting_structure": "a calculated one from the Materials Project"}, "ground_state": {"method": "r²SCAN+rVV10", "program": "our DFT code", "energy_above_hull_meV_per_atom": 13, "magnetic_order": "none"}, "notes_on_the_results": {"notes": ["VASP then relaxed the perfect cell and three of the defect's structures in HSE06, on the same lattice but without dispersion forces. The perfect cell's atoms moved by up to 0.03 Å, which gained 0.65 eV, and the defect's structures were given the same moves beforehand. The valence-band top is the perfect cell's highest level, moved by r²SCAN's step from its k-point to the true top. The gap of 3.37 eV is HSE06's by our DFT code on r²SCAN's structure, plus the 0.11 eV by which relaxing widened it at the cell's k-point.", "With r²SCAN+rVV10, VASP also relaxed the states that are stable or nearly so in a larger supercell, of 224 atoms whose images lie 14.3 Å apart, and corrected them likewise. That changed their energies by +0.01 eV at 0, +0.08 eV at −1 and +0.17 eV at −2. HSE06 wasn't run in that cell, and its energies at those charges are given the same changes.", "As the Fermi level rises through the gap, the defect's charge goes from 0 to −2. (0/−2) lies 2.92 eV above the valence-band top and 0.45 eV below the conduction-band bottom. It takes more than one electron at once (negative U), and there the charge −1 lies 1.20 eV higher. No positive state was found to be stable in the gap.", "Counting from the valence-band top, the study from r²SCAN+rVV10's energies, in HSE06's gap of 3.26 eV on r²SCAN's structure, has (0/−2) at 2.71 eV.", "At a charge of −2, it has 1 V at 1.59 Å, and one V atom has moved 1.2 Å towards it. At a charge of 0, it has 1 O at 1.42 Å, and one O atom has moved 0.8 Å away from it.", "The defect's own relaxation in HSE06 gained 0.04 eV at 0, 0.08 eV at −1 and 0.05 eV at −2.", "No run was made at a positive charge, since the search stops where PBEsol shows no level of the defect's own for more holes, so such a state isn't ruled out.", "The remaining notes are on the crystal's structure and ground state.", "The crystal's relaxation moved far from the starting structure.", "The crystal lies 13 meV per atom above another structure of this formula, one from our own calculations in space group P4/n."]}, "run_times": {"this_property": ["Our DFT code, r²SCAN single point, 2 runs (14 atoms): 8 s (48 k-points) and 14 s (224 k-points) on 4 vCPUs (AMD EPYC).", "Our DFT code, r²SCAN single point with band energies (14 atoms, 48 k-points, bands at 97 k-points): 6 s on 16 vCPUs (AMD EPYC).", "Our DFT code, r²SCAN single point with band energies, 3 runs (14 atoms): from 8 s (48 k-points, bands at 8 k-points) to 13 s (120 k-points, bands at 4 k-points) on 4 vCPUs (AMD EPYC), summing to 31 s.", "Our DFT code, HSE06 single point with band energies (14 atoms, 64 k-points, bands at 3 k-points): 50 s on 16 vCPUs (AMD EPYC).", "Our DFT code, r²SCAN DFPT Γ-point phonons, permittivity and Born charges with their ground state (14 atoms, 100 k-points, further k-points of its own for the field's response): 26 s on 16 vCPUs (AMD EPYC).", "pydefect, finite-size charge corrections, 11 runs: 2 to 5 s each on 4 vCPUs, summing to 38 s.", "Its runs, timed or not, include those on the perfect crystal, and the semilocal search for the defect's structures."]}}